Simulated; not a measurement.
{"formula": "Ta2FeRh", "space_group": "P4/mmm", "property": "orbital make-up of the electronic states", "method": {"name": "r²SCAN, with Löwdin's projections of the states", "program": "our DFT code", "known_error": "In our tests on 61 crystals, our DFT code and VASP agreed within 0.05 eV on a centre and 1 point on a share nine times in ten, but another choice of orbitals often changes a share by 10 to 60% of itself, and typically moves a centre by 0.1 eV, or by 0.3 for an early metal's d and 0.7 for a metal's p."}, "notes": ["Our DFT code projects the states on free atoms' orbitals, made orthogonal by Löwdin's method, and our own script averages over energy, so counts and shares are approximate.", "A shell's centre is the mean energy of the middle 80% of its filled states, over all its element's atoms, and its marks are the means around their 10% and 90% points. Its count includes its share of the bonds, so a formally empty shell has one too.", "Energies are from the Fermi level, and states are counted down to −12 eV, or −17 for Ta 5d. A shell may have gaps between its marks, so its centre is a mean and needn't be a level. Weight in a distant band can pull a mark far out, and the centre too.", "Densities of states are of both spins, and are converged to about 5%, except beside narrow peaks and in dips. Those at the Fermi level are averaged over about 0.1 eV, so beside a steep edge they take in its tail.", "The rest of the states lies in shells that aren't named, such as most elements' outer s, or in no orbital, as between the atoms. Most metals' empty p shells aren't projected on, so their neighbours' counts and shares take in part of that weight.", "These states are calculated without spin–orbit coupling, which would split Ta 5d.", "The remaining notes are on the crystal's structure and ground state.", "r²SCAN puts the magnetic metals Cr, Fe and Co too low in energy beside many of their compounds, so one that has been made can seem unstable, most of all where that element is among its competing phases.", "r²SCAN can give a metal moments that are too large, or that the real one lacks, and can choose the wrong order."], "values": {"filled_shells": {"Ta 5d": {"electrons_per_atom": 4.0, "centre_eV": -2.93, "lower_mark_eV": -5.2, "upper_mark_eV": -0.5}, "Fe 3d": {"electrons_per_atom": 6.8, "centre_eV": -2.38, "lower_mark_eV": -4.2, "upper_mark_eV": -0.8}, "Rh 4d": {"electrons_per_atom": 8.2, "centre_eV": -3.56, "lower_mark_eV": -5.2, "upper_mark_eV": -1.6}}, "states_at_the_fermi_level_per_eV_per_atom": 1.01, "mean_states_per_eV_per_atom_in_ranges_from_the_fermi_level": {"−1.5 to 0 eV": 0.79, "−0.3 to 0 eV": 0.84, "0 to 0.3 eV": 1.02, "0 to 1.5 eV": 0.93}, "shares_at_the_fermi_level_percent": {"Ta 5d": 56, "Rh 4d": 20, "Fe 3d": 14, "the rest": 10}, "states_at_the_fermi_level_per_eV_per_atom_of_its_element": {"Ta 5d": 1.13, "Fe 3d": 0.56, "Rh 4d": 0.81}}, "structure": {"cell": {"a": 2.993, "c": 6.747}, "sites": [["Ta", "2g", 0, 0, 0.2339], ["Fe", "1c", 0.5, 0.5, 0], ["Rh", "1d", 0.5, 0.5, 0.5]], "relaxed_in": "r²SCAN", "starting_structure": "a calculated one from the Alexandria database"}, "ground_state": {"method": "r²SCAN", "program": "our DFT code", "energy_above_hull_meV_per_atom": 105, "magnetic_order": "ferrimagnetic", "kind_of_order_is_decided_in_this_method": false}, "notes_on_the_results": {"notes": ["Within 1.5 eV of the Fermi level the density of states, per eV and atom and averaged over about 0.1 eV, is highest (1.06) at +0.15 eV. Within 1.5 eV of the Fermi level it is lowest (0.57) at −0.55 eV."]}, "run_times": {"this_property": ["Our DFT code, r²SCAN single point with density of states (8 atoms, 432 k-points, 2,420-point k-mesh for the density of states, spin-polarised): 52 s on 16 vCPUs (Intel Xeon)."]}}